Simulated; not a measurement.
{"film": "amorphous In–Ga–Zn oxide (In:Ga:Zn = 2:1:3)", "defect": "an oxygen vacancy", "method": "Plane-wave PAW DFT in VASP 6.6.1, with the potentials In_d, Ga_d_GW, Zn, O and H, at 450 eV, in a periodic amorphous cell of about 72 metal atoms, made self-consistent at the one k-point (¼, ¼, ¼). Each run begins with a rough one in PBEsol, which in a charged cell gives a BRMIX warning, as it starts from neutral atoms. Every run is a single point at a structure that r²SCAN relaxed in our DFT code, in a cell that a learned potential had quenched. A defect's structure is a minimum from a search about one site. It needn't be the lowest there, nor its charge the stable one. The cell has one defect for about 100 O, and a uniform background cancels any charge. Its O are matched to the perfect film's by the least movement, which also names any vacant site, and a distance from the defect is from the nearest of that site and its H. r²SCAN and LAK are meta-GGAs, and HSE06 is a screened hybrid. A hyperfine coupling, as ESR or ENDOR sees it, is between the cell's one unpaired electron and a nucleus, with the atoms at rest, scalar relativity and no spin–orbit coupling. It has an isotropic (Fermi contact) part and a dipolar one, and its principal values include both. The core's polarisation is included for O, and left out for the metals. The nuclear g-factors are 5.586 for ¹H, −0.758 for ¹⁷O, 1.231 for ¹¹⁵In, 1.344 for ⁶⁹Ga and 0.350 for ⁶⁷Zn, from PySCF's table. An atom's spin is that within its own sphere, so the atoms' spins add up to less than one, and H's small sphere holds only about 37% of a neutral H atom's. The spread is the share of the atoms over which the spin lies, by the participation ratio of their spins' sizes. The pattern's standard deviation is that in field of all the ESR lines together, resolved splittings included, from the couplings of all the cell's In, Ga and H, taken as those isotopes, over all directions, at a g of 2 and in a much greater field. It isn't one line's width, and where one nucleus gives most of it, ESR may see separate lines. In, Ga and Zn count as bonded to O within 2.65, 2.35 and 2.5 Å, and to H within 2.45, 2.2 and 2.25, and H to O within 1.3.", "film's_making": "The film is modelled by 7 cubic, periodic and stoichiometric cells of 162 atoms, with no surface and no hydrogen of their own. A learned potential cooled each from a melt, at 10 K/ps from 1,900 to 700 K, at no pressure. 3 more of this film's cells were dropped for beginning to crystallise. r²SCAN relaxed the cells to zero pressure, though a cube keeps a shear stress of about 1 GPa, and aged them: it put a vacancy (neutral, and +2) or a proton at each O, or a hydride beside each metal atom, relaxed, undid that and relaxed again, and kept any form that was over 0.04 eV lower with no O–O or metal–metal bond. A wider search can still find lower ones. A sputtered or ALD film isn't made so, and its structure may differ.", "known_errors": "Such a form is almost never the stable one, and many sites have none. Of about 2,100, 99% lay over the mean of the two neighbouring charges in HSE06, and a neutral H atom by 1.7 to 3.2 eV. In eight small radicals in r²SCAN, each element's largest principal values were on average within 3% of those of PySCF with all electrons. In another, whose spin lies in a p orbital of O, r²SCAN's isotropic part there was 50% too large, and HSE06's 4%. At a Zn with spin in its d shell, the core's term that is left out can exceed the isotropic coupling. In six defects' cells in r²SCAN, four k-points moved the largest isotropic coupling by at most 3%, though in three the gap closed, so a larger cell, which wasn't tried, might not hold the electron so. LAK's and HSE06's values are at r²SCAN's structure, and would differ at their own. No second code has repeated a film.", "lab_check": "Against the largest principal values at ten nuclei, of interstitial Zn in ZnSe, H in CaF₂, muonium in MgO and the radicals ZnH, GaO and InO, HSE06's median miss was 5%, with eight within 30%, which passes our bars of 15% and three quarters. r²SCAN's was 5%, and LAK's 6%. But the only Ga and In among them, in GaO and InO, were 46 and 68% too small in HSE06, 30 and 44% in r²SCAN, and 10 and 12% in LAK. We found no measured coupling of a vacancy, or in a film.", "series": "Hyperfine couplings: oxygen vacancies in amorphous In–Ga–Zn oxide (In:Ga:Zn = 2:1:3)", "cell": {"name": "cell 5, site 106, from a later search", "atoms_with_no_defect": "In24 Ga12 Zn36 O90", "side_Å": 12.71, "film's_density_g/cm³": 6.06}, "charge": "+1", "metals_about_the_vacant_site_in_the_perfect_film": "In2GaZn", "atoms_within_4_Å_of_the_defect_or_described_below,_by_their_numbers_in_this_cell,_xyz_in_Å": "the vacant site: 0.00 0.00 0.00; Ga 26: -0.60 0.77 -1.57; In 18: 0.54 -2.20 0.17; In 22: 0.96 2.14 0.70; Zn 44: -2.18 -0.29 1.13; O 112: -2.27 1.01 -0.32; O 146: -1.44 -2.02 0.74; O 144: 0.06 2.48 -1.24; O 97: 1.71 0.75 2.11; O 85: 2.48 -1.50 -0.32; O 156: 1.07 0.45 -2.77; O 133: -1.04 0.20 2.82; O 106: 1.29 -1.91 2.20; Ga 32: 0.66 -0.38 3.11; O 115: -1.72 -0.06 -2.73; Zn 42: 2.01 -1.18 -2.24; O 122: 2.62 1.84 -0.75; Zn 48: 2.85 -0.82 1.43; O 131: 0.44 -2.45 -2.15; O 155: -0.76 3.03 1.52; Zn 47: -2.28 2.95 0.22; Zn 43: -3.48 0.34 -1.87; In 11: 1.80 2.60 -2.62", "about_this_form": ["In r²SCAN this form's highest filled level lies over the conduction edge or within 0.6 eV of it, so in a larger cell the band may take its electrons."], "electrons": "one more than O²⁻, OH⁻, H⁻ and H₂ need", "spin's_spread": {"r²SCAN": 0.116, "LAK": 0.097, "HSE06": 0.083}, "atom_with_the_most_spin_in_its_sphere": {"r²SCAN": "Ga 26", "LAK": "Ga 26", "HSE06": "Ga 26"}, "nuclei,_which_are_any_H_and_the_atoms_with_the_most_spin_or_contact_density": [{"nucleus": "⁶⁹Ga of atom 26", "neighbours": "O at 1.81, 1.86, 2.09 and 2.10 Å; nearest metal Zn at 2.92 Å", "from_the_defect_Å": 1.85, "in_the_perfect_film": "O at 1.81, 1.87, 1.88, 2.09 and 2.24 Å; nearest metal Zn at 2.95 Å", "moved_from_there_Å": 0.03, "spin_in_s,_p_and_d": {"r²SCAN": "0.052 0.050 0.010", "LAK": "0.056 0.053 0.010", "HSE06": "0.057 0.053 0.012"}, "isotropic_coupling_MHz": {"r²SCAN": 1007, "LAK": 1089, "HSE06": 1087}, "principal_values_MHz": {"r²SCAN": [970, 974, 1077], "LAK": [1044, 1049, 1173], "HSE06": [1048, 1051, 1163]}}, {"nucleus": "¹⁷O of atom 144", "neighbours_(and_how_many_O_each_metal_has)": "Ga at 1.86 Å (4 O), In at 2.16 Å (5 O), In at 2.23 Å (6 O), In at 2.33 Å (6 O)", "from_the_defect_Å": 2.77, "in_the_perfect_film": "Ga at 1.88 Å (5 O), In at 2.19 Å (6 O), In at 2.22 Å (6 O), In at 2.29 Å (6 O)", "moved_from_there_Å": 0.07, "spin_in_s,_p_and_d": {"r²SCAN": "0.006 0.033 0.000", "LAK": "0.006 0.037 0.000", "HSE06": "0.007 0.035 0.000"}, "isotropic_coupling_MHz": {"r²SCAN": -54.1, "LAK": -54.3, "HSE06": -61.2}, "principal_values_MHz": {"r²SCAN": [-47.2, -47.4, -67.6], "LAK": [-47.0, -47.5, -68.4], "HSE06": [-53.6, -53.8, -76.1]}}, {"nucleus": "¹⁷O of atom 112", "neighbours_(and_how_many_O_each_metal_has)": "Zn at 1.95 Å (4 O), Zn at 2.01 Å (4 O), Zn at 2.08 Å (4 O), Ga at 2.10 Å (4 O)", "from_the_defect_Å": 2.51, "in_the_perfect_film": "Zn at 1.94 Å (5 O), Zn at 1.95 Å (4 O), Zn at 1.98 Å (4 O), Ga at 2.24 Å (5 O)", "moved_from_there_Å": 0.24, "spin_in_s,_p_and_d": {"r²SCAN": "0.006 0.030 0.000", "LAK": "0.006 0.034 0.000", "HSE06": "0.007 0.030 0.000"}, "isotropic_coupling_MHz": {"r²SCAN": -55.1, "LAK": -58.5, "HSE06": -59.9}, "principal_values_MHz": {"r²SCAN": [-49.1, -49.5, -66.8], "LAK": [-52.2, -52.3, -71.0], "HSE06": [-53.3, -53.5, -72.8]}}, {"nucleus": "¹¹⁵In of atom 18", "neighbours": "O at 2.06, 2.06, 2.12, 2.19 and 2.34 Å; nearest metal Ga at 2.93 Å", "from_the_defect_Å": 2.27, "in_the_perfect_film": "O at 2.09, 2.14, 2.18, 2.19, 2.20 and 2.39 Å; nearest metal Zn at 2.95 Å", "moved_from_there_Å": 0.18, "spin_in_s,_p_and_d": {"r²SCAN": "0.012 0.009 0.005", "LAK": "0.010 0.008 0.006", "HSE06": "0.015 0.010 0.005"}, "isotropic_coupling_MHz": {"r²SCAN": 358, "LAK": 299, "HSE06": 401}, "principal_values_MHz": {"r²SCAN": [345, 346, 383], "LAK": [285, 285, 327], "HSE06": [386, 387, 431]}}, {"nucleus": "¹¹⁵In of atom 22", "neighbours": "O at 2.10, 2.11, 2.12, 2.16 and 2.22 Å; nearest metal Ga at 3.08 Å", "from_the_defect_Å": 2.45, "in_the_perfect_film": "O at 2.14, 2.14, 2.16, 2.22, 2.23 and 2.25 Å; nearest metal Ga at 2.97 Å", "moved_from_there_Å": 0.19, "spin_in_s,_p_and_d": {"r²SCAN": "0.009 0.006 0.003", "LAK": "0.007 0.005 0.004", "HSE06": "0.011 0.007 0.004"}, "isotropic_coupling_MHz": {"r²SCAN": 267, "LAK": 213, "HSE06": 311}, "principal_values_MHz": {"r²SCAN": [257, 258, 286], "LAK": [202, 203, 235], "HSE06": [298, 299, 334]}}, {"nucleus": "¹¹⁵In of atom 11", "neighbours": "O at 2.11, 2.18, 2.23, 2.23, 2.27 and 2.27 Å; nearest metal In at 3.15 Å", "from_the_defect_Å": 4.1, "in_the_perfect_film": "O at 2.11, 2.18, 2.19, 2.24, 2.26 and 2.29 Å; nearest metal In at 3.14 Å", "moved_from_there_Å": 0.03, "spin_in_s,_p_and_d": {"r²SCAN": "0.006 0.000 0.000", "LAK": "0.005 0.000 0.000", "HSE06": "0.006 0.000 0.000"}, "isotropic_coupling_MHz": {"r²SCAN": 182, "LAK": 137, "HSE06": 179}, "principal_values_MHz": {"r²SCAN": [181, 182, 183], "LAK": [136, 137, 139], "HSE06": [178, 179, 181]}}], "ESR_pattern's_standard_deviation_mT": {"whole": {"r²SCAN": 72.2, "LAK": 64.5, "HSE06": 76.0}, "without_the_nucleus_that_adds_most": {"r²SCAN": 60.0, "LAK": 47.6, "HSE06": 62.3}}, "run_times": ["r²SCAN single point with spin, and hyperfine couplings, in VASP (161 atoms): 1,682 s on 16 vCPUs (Intel Xeon).", "LAK single point with spin, and hyperfine couplings, in VASP (161 atoms): 1,626 s on 16 vCPUs (Intel Xeon).", "HSE06 single point with spin, and hyperfine couplings, in VASP (161 atoms): 4,383 s on 32 vCPUs (AMD EPYC)."]}